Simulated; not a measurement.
{"formula": "Sb2O3", "space_group": "Fd-3m", "property": "relaxed structure and ground state", "method": {"name": "rVV10", "program": "VASP 6.6.1", "in_general": "The crystal is relaxed with density functional theory in VASP, a plane-wave PAW code, using rVV10, a nonlocal van der Waals functional, with spin. DFT starts from a learned potential's guess (PET-MAD or PET-OMat) where that lies near the starting structure, and from the starting structure too where the guess goes far. A few collinear magnetic orders are tried wherever a moment survives, and the relaxation keeps the starting symmetry unless such an order lowers it. All this is at 0 K, for perfectly ordered crystals, without zero-point energy, spin–orbit coupling or a Hubbard U. VASP gives the energies, forces and stresses, and our own optimiser moves the atoms and the cell, with the stress corrected for the finite cutoff."}, "structure": {"origin_choice": 2, "cell": {"a": 11.224}, "sites": [["Sb", "32e", 0.2419, 0.2419, 0.2419], ["O", "48f", 0.3163, 0.125, 0.125]], "relaxed_in": "rVV10", "starting_structure": "a measured one from the Crystallography Open Database", "before_relaxation": {"space_group": "Fd-3m", "origin_choice": 2, "cell": {"a": 11.152}, "sites": [["Sb", "32e", 0.2397, 0.2397, 0.2397], ["O", "48f", 0.3113, 0.125, 0.125]]}}, "values": {"volume_Å3_per_atom": 17.68, "density_g_per_cm3": 5.48, "formation_energy_eV_per_atom": -1.419, "band_gap_eV": 2.84, "least_direct_gap_eV": 3.08, "magnetic_order": "none"}, "measured": ["Measured at an unlisted temperature: a = 11.152 Å (Svensson, Acta Crystallographica B, 1975; COD 9007609). The relaxed volume is 1.9% larger. In the measured cell, the relaxed fractional coordinates put every atom within 0.06 Å of its measured place."], "notes_on_the_results": {"notes": ["Relaxed Sb₂O₃: space group Fd-3m, 20 atoms in the primitive cell, 17.68 Å³ per atom, 5.48 g/cm³", "Neighbours: Sb has 6 O (3 at 2.03 and 3 at 2.89 Å) [SbO₃ trigonal pyramid]. O has 4 Sb (2 at 2.03 and 2 at 2.89 Å, the nearest two 132° apart). The shortest Sb–Sb distance is 3.71 Å.", "The strongest bonds, judged by their lengths, form separate Sb₄O₆ groups, and the shortest contact between those is Sb–O at 2.89 Å.", "Formation energy: −1.419 eV per atom, from rhombohedral Sb (space group R-3m) and O₂ molecules.", "Magnetism: no moments survive from a start with parallel spins.", "Band gap (rVV10): 2.84 eV, indirect, from a point near k = (0.64, 0.64, 0) to Γ. The least direct gap is 3.08 eV, at a point near k = (0.21, 0.01, 0). Here k is in the reciprocal axes of the conventional cell."]}, "run_times": {"this_calculation": ["VASP, rVV10 single point (20 atoms, 16 k-points, spin-polarised, light settings): 70 s on 32 vCPUs (AMD EPYC).", "The learned potential PET-OMat, finite-difference Hessian to precondition DFT's relaxation, 2 runs (20 atoms): 9 s each on 4 vCPUs (Intel Xeon).", "VASP, rVV10 relaxation, 2 runs (20 atoms): 4.1 min (4×4×4 k-mesh, 3 steps) and 4.6 min (16 k-points, 7 steps) on 32 vCPUs (AMD EPYC).", "VASP, rVV10 single point with band energies (20 atoms, 3×3×3 k-mesh, bands at 63 k-points): 7.4 min on 32 vCPUs (AMD EPYC).", "Together these used 9.2 vCPU-hours."]}}